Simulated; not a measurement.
{"formula": "CsMoO2(PO4)", "space_group": "Fddd", "property": "band gap under pressure", "method": {"name": "r²SCAN, from cells of slightly less and more volume with the shape and atoms relaxed, at 0 K", "program": "dft", "known_error": "In our tests of r²SCAN on nine mostly stiff crystals without moments, the gap's dE/d ln V was on average 1.0 eV from the measured one and its dE/dP 7 meV per GPa, though a soft crystal's error per GPa can be many times that."}, "notes": ["The remaining notes are on the crystal's structure and ground state.", "In a wide-gap oxide of Ti, V, Nb, Ta, Mo or W, the gap in r²SCAN is typically 0 to 15% below the measured edge of absorption, by our tests."], "caution": "Some of these results are doubtful; see the notes after them.", "values": {"gap_slope_with_pressure_meV_per_GPa": 43.8, "gap_slope_with_log_volume_eV": -2.16, "least_direct_gap_slope_with_log_volume_eV": null, "hydrostatic_bulk_modulus_GPa": 49.5}, "structure": {"origin_choice": 2, "cell": {"a": 11.006, "b": 12.787, "c": 16.161}, "sites": [["Cs", "16e", 0.317, 0.125, 0.125], ["Mo", "16f", 0.125, 0.4077, 0.125], ["P", "16g", 0.125, 0.125, 0.4954], ["O", "32h", 0.0297, 0.073, 0.4373], ["O", "32h", 0.0656, 0.0393, 0.7032], ["O", "32h", 0.0619, 0.3232, 0.194]], "relaxed_in": "r²SCAN", "starting_structure": "a measured one from the Crystallography Open Database"}, "ground_state": {"method": "r²SCAN", "program": "dft", "energy_above_hull_meV_per_atom": 0, "band_gap_eV": 3.12, "magnetic_order": "none"}, "notes_on_the_results": {"notes": ["With 2% less and more volume (steps of 0.02 in ln V), and the shape and atoms relaxed, the pressure changes by +1.03 and −0.95 GPa, which is a bulk modulus of 49.5 GPa. Each 1% of volume changes a by 0.42%, b by 0.37% and c by 0.21%.", "The r²SCAN gap changes by +43 meV when squeezed and by −43 meV when stretched, so dE/d ln V is −2.16 eV and dE/dP is 43.8 meV per GPa.", "The least direct gap changes by +15 meV when squeezed and by −37 meV when stretched. Those make no single slope. The squeezed side alone gives a dE/d ln V of −0.73 eV and the stretched side −1.86, and neither counts as a result."]}, "run_times": {"this_property": ["r²SCAN relaxation in a fixed cell, 6 runs (36 atoms, 75 k-points): from 19 s (3 steps) to 54 s (7 steps) on 16 vCPUs (AMD EPYC), summing to 3.5 min.", "r²SCAN single point with band energies, 3 runs (36 atoms, bands at 38 k-points): from 17 s (3×3×3 k-mesh) to 18 s (16 k-points) on 16 vCPUs (AMD EPYC), summing to 52 s.", "Together these used 71 vCPU-minutes."]}}